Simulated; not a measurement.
{"formula": "V2(PO4)3", "space_group": "P2_1/c", "property": "relaxed structure and formation energy", "method": {"name": "r²SCAN+U (U = 1 eV on V)", "program": "dft", "known_error": "On oxides and halides with a U in our tests, it missed measured formation enthalpies by 0.03 eV per atom and volumes by 1% on average. Its competing phases and elements may have used one too. Put on one zero, their energies agreed within 0.13 meV per atom in nine of ten, but about one magnetic run in fifty ended in another state."}, "notes": ["A learned potential took the relaxation's first steps, and DFT finished it. No distortion of lower symmetry was looked for, except any that an order of spins or orbitals brings, so the crystal may be unstable against one.", "The hull is built from a list of measured and predicted phases of these elements, in the same method. Most of those were relaxed by a learned potential and then loosely by DFT, which in a few left the potential's cell as it was.", "The energies of the metals with a U, and of O₂, F₂ and Cl₂, each have a shift that is fitted to measured formation enthalpies.", "A label such as V1 counts that element's sites, in the structure's order.", "The formation energy is relative to V's fitted energy, black P (measured enthalpies usually start from red P or else from white P, which lies higher) and O₂'s fitted energy.", "In our tests on six oxides and oxyhalides of Ti or V with one d electron, the gap in r²SCAN with a U was 0.1 to 0.7 eV too narrow in three, but about 0.8 too wide in the three whose measured gaps are only 0.1 to 0.2 eV.", "r²SCAN+U can choose the wrong magnetic order, or give one to a crystal that really has none.", "A U can give moments to a compound with one d electron that really has none, as it does the metal SrVO₃, and VO₂, whose ions really pair."], "caution": "Some of these results are doubtful; see the notes after them.", "values": {"formation_energy_eV_per_atom": -2.409, "energy_above_hull_meV_per_atom": 27, "band_gap_eV": 0.67, "gap_is_direct": true, "least_direct_gap_eV": 0.67, "density_g_per_cm3": 3.15, "volume_Å3_per_atom": 12.01, "magnetic_order": "ferromagnetic", "kind_of_order_is_decided_in_this_method": false, "net_moment_μB_per_formula_unit": 1.0, "dimensions_of_bonding": 3, "is_polar": false, "nearest_neighbours_Å": {"P–O": 1.51, "V–O": 1.8}, "neighbours": {"V1": "6 O at 1.80 to 1.88 Å [VO₆ octahedron]", "V2": "6 O at 1.85 to 1.96 Å [VO₆ octahedron, angles 87 to 96°]", "P1, P2 and P3": "4 O at 1.51 to 1.55 Å", "O1, O2, O3, O4, O5, O6, O7, O8, O9, O10, O11 and O12": "1 P at 1.51 to 1.55 Å and 1 V at 1.80 to 1.96 Å (P–O–V 134 to 163°)"}, "lowest_mixture_of_other_formulas": [{"formula": "VP2O7", "space_group": "P-1", "share_of_atoms": 0.588, "formation_energy_eV_per_atom": -2.462, "structure_is_from": "Alexandria"}, {"formula": "VO(PO4)", "space_group": "P4/n", "share_of_atoms": 0.412, "formation_energy_eV_per_atom": -2.397, "structure_is_from": "the Materials Project"}], "energy_above_that_mixture_meV_per_atom": 27}, "measured": ["Measured: volume 12.20 Å³/atom (diffraction)."], "structure": {"cell": {"a": 8.287, "b": 8.469, "c": 14.202, "beta": 125}, "sites": [["V", "4e", 0.1286, 0.0311, 0.379], ["V", "4e", 0.3704, 0.0296, 0.1162], ["P", "4e", 0.0298, 0.6174, 0.6414], ["P", "4e", 0.2501, 0.1189, 0.6438], ["P", "4e", 0.4618, 0.7486, 0.9926], ["O", "4e", 0.0198, 0.7151, 0.1804], ["O", "4e", 0.0977, 0.5059, 0.7447], ["O", "4e", 0.0959, 0.0824, 0.6691], ["O", "4e", 0.1768, 0.0684, 0.9552], ["O", "4e", 0.1611, 0.0757, 0.5188], ["O", "4e", 0.1786, 0.61, 0.6123], ["O", "4e", 0.2714, 0.6546, 0.9428], ["O", "4e", 0.2846, 0.2014, 0.1592], ["O", "4e", 0.361, 0.1377, 0.4339], ["O", "4e", 0.4364, 0.0252, 0.7237], ["O", "4e", 0.4728, 0.6307, 0.5764], ["O", "4e", 0.4598, 0.6796, 0.394]], "relaxed_in": "r²SCAN+U (U = 1 eV on V)", "before_relaxation": {"source": "a calculated one from the Materials Project", "space_group": "P2_1/c", "cell": {"a": 8.503, "b": 8.581, "c": 14.574, "beta": 125.21}, "sites": [["V", "4e", 0.1295, 0.0315, 0.3807], ["V", "4e", 0.3699, 0.0317, 0.1164], ["P", "4e", 0.0332, 0.6158, 0.643], ["P", "4e", 0.2497, 0.1155, 0.6435], ["P", "4e", 0.4662, 0.7489, 0.9957], ["O", "4e", 0.0214, 0.7145, 0.1767], ["O", "4e", 0.0824, 0.5069, 0.7425], ["O", "4e", 0.0867, 0.0876, 0.66], ["O", "4e", 0.1641, 0.0668, 0.9583], ["O", "4e", 0.1727, 0.0721, 0.5219], ["O", "4e", 0.1942, 0.6056, 0.6269], ["O", "4e", 0.2828, 0.648, 0.9417], ["O", "4e", 0.2926, 0.2071, 0.1612], ["O", "4e", 0.3535, 0.1467, 0.4272], ["O", "4e", 0.4246, 0.0164, 0.7255], ["O", "4e", 0.4599, 0.6342, 0.5738], ["O", "4e", 0.4662, 0.6754, 0.4008]]}}, "notes_on_the_results": {"notes": ["Through its 6 O, each V shares corners with 6 P. Through its 4 O, each P shares corners with 4 V.", "Another structure of this formula, one from the Materials Project in space group P-1, lies 1 meV per atom below the crystal, which counts as a tie, and its volume is about 5% larger.", "The relaxed crystal is itself among the listed phases, one from the Materials Project, and the Materials Project or the COD lists a sample in its space group.", "The magnetic order is undecided, since the lowest states are too close to rank with confidence.", "The gap depends on the order: in r²SCAN+U and on the same k-points, another state, with opposed spins and no net moment, has a gap that is 0.10 eV wider.", "Occupations of the d shells' natural orbitals, out of 1 for each spin, with U = 1 eV on V: V1, majority 0.35, 0.34, 0.30, 0.28, 0.27 and minority 0.34 × 2, 0.28, 0.27, 0.26; V2, majority 0.97, 0.33, 0.28, 0.22, 0.21 and minority 0.29, 0.26, 0.17 × 2, 0.11.", "The electrons with a U may settle in several states, and this is the lowest that a search found in this cell.", "The band gap is direct, at Γ. Both edges of the gap belong to the majority spin."]}, "run_times": {"relaxation_and_ground_state": ["The learned potential PET-OMat, first guess at the structure, which DFT may not use (68 atoms): 24 s on 4 vCPUs (AMD EPYC).", "r²SCAN+U single point, 25 runs: from 16 s (68 atoms, 8 k-points, spin-polarised, light settings) to 5.3 min (136 atoms, 36 k-points, spin-polarised) on 16 vCPUs (AMD EPYC), summing to 43 min.", "r²SCAN+U search for the lowest filling of the orbitals, 2 runs (68 atoms, 4 k-points, spin-polarised, light settings): 31 s to 6.1 min each on 16 vCPUs (AMD EPYC).", "r²SCAN+U relaxation, 3 runs (68 atoms): from 49 s (24 k-points, 7 steps) to 3.0 min (24 k-points, spin-polarised, 12 steps) on 16 vCPUs (AMD EPYC), summing to 4.8 min.", "r²SCAN+U single point with band energies, 2 runs (68 atoms, 72 k-points, spin-polarised): 1.7 min (bands at 14 k-points) and 2.5 min (bands at 85 k-points) on 16 vCPUs (AMD EPYC).", "Together these used 16 vCPU-hours."]}}